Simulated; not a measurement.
{"material": "perovskite BaTiO₃ with 1 Na for Ba and 1 Ta for Ti in 8 formula units, with its cations in a quasi-random order, stress-free", "wanted": "its permittivity, soft modes and gap, as a capacitor's dielectric", "series": ["perovskite ATiO₃ with 1 Na for A and 1 Ta for Ti in 8 formula units, with its cations in a quasi-random order, stress-free: A changes", "perovskite BaTiO₃ with 1 M for Ba and 1 Ta for Ti in 8 formula units, with its cations in a quasi-random order, stress-free: M changes", "perovskite BaTiO₃ with n times 1 Na for Ba and 1 Ta for Ti, with its cations in a quasi-random order, stress-free: the share changes", "perovskite BaTiO₃ with 1 Na for Ba and 1 M for Ti in 8 formula units, with its cations in a quasi-random order, stress-free: M changes", "perovskite BaTiO₃ with 1 Na for Ba in 8 formula units, made neutral, with its cations in a quasi-random order, stress-free: what makes it neutral changes"], "method": "Plane-wave PAW DFT in VASP 6.6.1 (a patched build, r10 and r13), at 0 K and without spin, in a neutral periodic cell, Ba₇NaTi₇TaO₂₄. It has a cutoff of 600 eV, mostly the GW potentials, a correction for Pulay stress, and 8 k-points, moved a quarter of a step off Γ. Its cations' order is the one in that cell whose pair correlations are nearest to a random alloy's. The learned potential PET-MAD searched for distortions from 34 shaken starts, and PBEsol relaxed its lowest 3 minima and went on from the lowest. Each functional relaxed the atoms and the lattice itself, and went on downhill wherever a vibration at Γ was unstable, alone or with a strain, whose stiffness was taken from the learned potential. So only distortions with this cell's period were tried. Force constants are by central differences: along all 117 directions in PBEsol, and along the soft and polar ones (18 in r²SCAN+rVV10 and 20 in the LDA) in the others, with PBEsol's between the rest. Optical permittivities and Born charges are by perturbation theory, which VASP doesn't have for meta-GGAs. So each permittivity that is labelled r²SCAN+rVV10 has that functional's structure and forces, but PBEsol's optical part and Born charges on that structure. For fields of 1 MV/cm, the atoms are relaxed at fixed strain under the field's forces on their zero-field Born charges, with the symmetry that the field leaves. Gaps are on a finer mesh through Γ. A hybrid's is for the r²SCAN+rVV10 structure, as PBEsol's gap there plus the hybrid's change from it on a coarse mesh. The dielectric-dependent hybrid is PBE0 with its share of exact exchange set to 1 over PBEsol's mean optical permittivity there. In r²SCAN+rVV10 the force on an atom of Na has a numerical ripple as it crosses the real-space grid. That was measured by sliding the whole crystal rigidly, at one k-point, and taken off the force constants, though some of it remains in the structure and in the values in a field. ", "definitions": "Permittivities are relative and at fixed strain, for one domain with classical ions at 0 K, and have no part from moving walls, hopping defects or carriers. a, b and c are the conventional axes of the ideal perovskite structure, as this cell deforms them. Where it shears them, values along a, b and c are along the three perpendicular directions that lie nearest to them. A mean is a third of the trace. A numerical range is for every force constant being 0.1 eV/Å² stiffer or softer, and a permittivity is given as over a value where a direction that carries a dipole is too flat to resolve. The permittivity between two fields is the change in electric displacement over the change in field, each applied to the relaxed cell. An axis's soft mode is the lowest transverse vibration that gives at least a tenth of the ions' permittivity along it, or else the one that gives most. Where several give about a tenth, a slight change in the forces can change which that is. A negative frequency is an imaginary one. A polar distortion is one that allows a polarisation which the ions on their ideal sites wouldn't, and may be only a dopant's off-centring. Shifts are from the nearest ideal sites, less the anions' mean shift. Their polarisation has no part from the electrons, and includes that of the atoms that move around a dopant or vacancy, which isn't ferroelectricity. Space groups hold within 0.012 Å, and coordinations are Hoppe's effective ones. A cell's framework is the bonds of the cations on Ti's sites, up to 1.3 times each one's mean length. The cell counts as its phase while it keeps most of the ideal framework's bonds, gains few others, and keeps roughly its shape, so it may be tilted, distorted, or rebuilt around a dopant.", "known_errors": ["Against measurements, where the first method is judged by marks that were set beforehand. In these checks alone, a cell with any polar distortion counts as having a 1/ε of 0, since none of the measured crystals is ferroelectric.", "1/ε of titanates and KTaO₃ at room temperature, in r²SCAN+rVV10, PBEsol and the LDA: 5 values are off by a mean 46%, 61% and 32%, or with signs −43%, −61% and −12% (mark 20%). That misses. Scored again afterwards, with each polar cell's own permittivity: 5 values are off by a mean 36%, 42% and 32%, or with signs −33%, −41% and −12%.", "1/ε of rutile, titanates and BaZrO₃ under 50 K, in r²SCAN+rVV10, PBEsol and the LDA: 6 values are off by a mean 32%, 49% and 31%, or with signs −27%, −49% and −2.7% (mark 20%). That misses.", "1/ε between undoped oxides or their axes, in r²SCAN+rVV10, PBEsol and the LDA: 20 changes are off by 23%, 24% and 26% of their mean size (mark 50%); the sign is right in 20, 20 and 20 of 20 (mark 80%). That passes. Scored again afterwards, with each polar cell's own permittivity: 20 changes are off by 24%, 26% and 26% of their mean size; the sign is right in 20, 19 and 20 of 20.", "1/ε with doping or alloying, in rutile, perovskites and MgO, where Al in rutile has only a sign, in r²SCAN+rVV10, PBEsol and the LDA: 7 changes are off by 132%, 122% and 136% of their mean size (mark 50%); the sign is right in 8, 5 and 7 of 10 (mark 80%). That misses. Scored again afterwards, with each polar cell's own permittivity: 7 changes are off by 62%, 72% and 63% of their mean size; the sign is right in 8, 6 and 7 of 10.", "Whether a crystal, alloy or strained film is ferroelectric when cold, in r²SCAN+rVV10, PBEsol and the LDA: it's right in 17, 15 and 17 of 19 (mark 80%). That passes.", "SrTiO₃'s permittivity between ±1 MV/cm at room temperature, from a fit that is probably extrapolated, and which of two directions in rutile a field lowers more, in r²SCAN+rVV10, PBEsol and the LDA: 1 value is off by 39%, 54% and 17%, or with signs 39%, 54% and 17% (mark 30%); the sign is right in 1, 1 and 1 of 1 (mark 100%). That misses.", "Undoped oxides' soft modes at room temperature, in r²SCAN+rVV10, PBEsol and the LDA: 11 values are off by a mean 17%, 27% and 15%, or with signs −14%, −27% and −9% (mark 15%). That misses.", "Undoped oxides' lattice constants at room temperature, in r²SCAN+rVV10, PBEsol and the LDA: 12 values are off by a mean 0.2%, 0.3% and 1.2%, or with signs −0.2%, −0.3% and −1.2% (mark 0.5%). That passes.", "Undoped oxides' optical permittivity, which for the first method is PBEsol's on its structure, in r²SCAN+rVV10, PBEsol and the LDA: 7 values are off by a mean 15%, 16% and 15%, or with signs 15%, 16% and 15% (mark 10%). That misses.", "Undoped oxides' gaps, mostly optical ones, in HSE06, the dielectric-dependent hybrid, r²SCAN+rVV10, PBEsol and the LDA: 18 values are off by a mean 8%, 6%, 29%, 42% and 40%, or with signs −2.6%, 3.0%, −29%, −42% and −40% (mark 10%); 11 changes are off by 38%, 20%, 38%, 48% and 43% of their mean size (mark 50%); the sign is right in 10, 11, 10, 9 and 10 of 11 (mark 80%). That passes.", "A ferroelectric cell's permittivity is that of one frozen domain. So a dopant or strain that makes it more polar can lower it here, and yet raise it at room temperature, by bringing the Curie point nearer. No such permittivity has a check against measurements.", "A finer k-mesh moved a soft mode's force constant by up to 0.1 eV/Å² in rutile, anatase and SrTiO₃, which is about 3% of a permittivity of 100, and 30% of one of 1,000. Equivalent axes can differ by as much. Four cases were repeated whole on finer meshes, which moved their gaps by under 1%.", "In the first 63 repeats in Quantum ESPRESSO, with other potentials, PBEsol's 1/ε differed by a median 3%. Soft crystals differed more: KTaO₃'s permittivity was about 330 here and 2,500 there, and BaO's 109 and 75.", "A doped cell is one arrangement, and not an average over them. So the arrangement, and the cell's shape, can decide the sign of a change, and of a trend with the share.", "The learned potential slightly favours polar forms. Of the first 135 cells that were searched again from another seed, two ended lower, by 1 and 4 meV per formula unit. "], "doubts": ["Some of these results are doubtful; see the notes after them."], "static_permittivity_along_a_b_c": {"r²SCAN+rVV10": [54.3, 55.8, 55.8], "PBEsol": [57.4, 60.5, 60.5], "LDA": [66.9, 80.5, 80.5]}, "mean_static_permittivity": {"r²SCAN+rVV10": 55.3, "PBEsol": 59.5, "LDA": 75.9}, "principal_static_permittivities": {"r²SCAN+rVV10": [38.2, 62.6, 65.1], "PBEsol": [41.6, 66.6, 70.2], "LDA": [51.5, 81.4, 94.9]}, "optical_permittivity_along_a_b_c": {"PBEsol on the r²SCAN+rVV10 structure": [5.8, 5.83, 5.83], "PBEsol": [5.84, 5.88, 5.88], "LDA": [6.03, 6.1, 6.1]}, "along c (the most polarisable axis in PBEsol)": {"static_permittivity's_numerical_range": {"r²SCAN+rVV10": [54.2, 57.7], "PBEsol": [58.7, 62.6], "LDA": [77.2, 84.4]}, "permittivity_between_fields_of_±1_MV_per_cm": {"r²SCAN+rVV10": 58.7, "PBEsol": 68.0, "LDA": 240}, "polarisation_gained_in_each_field_uC_per_cm2": {"r²SCAN+rVV10": [5.98, 4.24], "PBEsol": [7.27, 4.6], "LDA": [36.71, 5.63]}, "energy_stored_in_each_field_J_per_cm3": {"r²SCAN+rVV10": [3.17, 2.04], "PBEsol": [4.14, 2.2], "LDA": [2.2, 2.63]}}, "soft_mode_along_a_b_c_per_cm": {"r²SCAN+rVV10": [168, 228, 228], "PBEsol": [159, 159, 159], "LDA": [200, 157, 157]}, "its_share_of_the_ions'_permittivity": {"r²SCAN+rVV10": [0.1, 0.12, 0.12], "PBEsol": [0.11, 0.19, 0.19], "LDA": [0.25, 0.16, 0.16]}, "the_cell's_lowest_and_highest_optical_vibration_per_cm": {"PBEsol": [91, 820]}, "gap_eV": {"r²SCAN+rVV10": 2.64, "PBEsol": 2.23, "LDA": 2.09, "HSE06": 3.74, "dielectric-dependent hybrid": 3.79}, "dielectric-dependent_hybrid's_share_of_exact_exchange": 0.172, "space_group": {"r²SCAN+rVV10": "Cm, with a polar distortion", "PBEsol": "Cm, with a polar distortion", "LDA": "Cm, with a polar distortion"}, "a_b_c_A": {"r²SCAN+rVV10": [4.0, 3.998, 3.998], "PBEsol": [3.989, 3.986, 3.986], "LDA": [3.951, 3.946, 3.946]}, "angles_deg": {"r²SCAN+rVV10": [89.9, 89.8, 89.8], "PBEsol": [89.9, 89.8, 89.8], "LDA": [90.0, 89.9, 89.9]}, "volume_per_formula_unit_A3": {"r²SCAN+rVV10": 63.95, "PBEsol": 63.39, "LDA": 61.52}, "mean_polar_shift_of_Ti_along_a_b_c_A": {"r²SCAN+rVV10": [-0.101, -0.104, -0.104], "PBEsol": [-0.099, -0.1, -0.1], "LDA": [-0.083, -0.078, -0.078]}, "polarisation_of_the_ions'_shifts_by_formal_charges_uC_per_cm2": {"r²SCAN+rVV10": 21.2, "PBEsol": 20.9, "LDA": 17.3}, "mean_angle_at_the_anions_that_join_octahedra_deg": {"r²SCAN+rVV10": 172.9, "PBEsol": 173.0, "LDA": 174.2}, "what_explains_them_in_r²SCAN+rVV10": {"by_element": {"Ba": {"mean_bond_A": 2.825, "shortest_bond_A": 2.737, "coordination": 11.9, "largest_shift_A": 0.12, "mean_PBEsol_born_charge_along_a_b_c_e": [2.77, 2.78, 2.78]}, "Na": {"mean_bond_A": 2.777, "shortest_bond_A": 2.607, "coordination": 10.7, "largest_shift_A": 0.27, "mean_PBEsol_born_charge_along_a_b_c_e": [1.23, 1.2, 1.2]}, "Ti": {"mean_bond_A": 1.948, "shortest_bond_A": 1.837, "coordination": 5.1, "largest_shift_A": 0.24, "mean_PBEsol_born_charge_along_a_b_c_e": [6.21, 6.25, 6.25]}, "Ta": {"mean_bond_A": 1.991, "shortest_bond_A": 1.945, "coordination": 6.0, "largest_shift_A": 0.08, "mean_PBEsol_born_charge_along_a_b_c_e": [7.84, 7.9, 7.9]}, "O": {"largest_shift_A": 0.05, "mean_PBEsol_born_charge_along_a_b_c_e": [-3.0, -3.01, -3.01]}}, "framework's_bonds": {"ideal": 48, "lost": 0, "new": 0}, "valence_edge": {"over_the_mean_potential_at_the_oxygen_cores_eV": 122.14, "elements'_shares": {"O": 0.99}}, "conduction_edge": {"over_the_mean_potential_at_the_oxygen_cores_eV": 124.79, "elements'_shares": {"Ti": 0.78, "Ta": 0.13, "O": 0.08}}}, "changes": {"from": "perovskite BaTiO₃, stress-free", "1000 over the mean static permittivity": {"r²SCAN+rVV10": -2.4, "PBEsol": -1.1, "LDA": 2.0, "methods_agree_on_the_sign": "no"}, "the permittivity between fields of ±1 MV/cm along the most polarisable axis": {"r²SCAN+rVV10": 5.3, "PBEsol": 1.6, "LDA": -19.0, "methods_agree_on_the_sign": "no"}, "the gap, in eV": {"r²SCAN+rVV10": -0.11, "PBEsol": -0.09, "LDA": -0.04, "HSE06": -0.13, "dielectric-dependent hybrid": -0.09, "methods_agree_on_the_sign": "yes"}}, "r²SCAN+rVV10_structure": {"cell_A": [[8.001, 0.013, 0.013], [0.013, 7.997, 0.006], [0.013, 0.006, 7.997]], "fractional_positions": {"Ba": "0.9949 0.0005 0.9942; 0.9953 0.4952 0.9952; 0.9949 0.4942 0.5005; 0.5007 0.0011 0.9944; 0.5003 0.0005 0.5005; 0.5007 0.4942 0.9942; 0.5007 0.4944 0.5011", "Na": "0.9736 0.9934 0.4934", "Ti": "0.2367 0.2451 0.2434; 0.2386 0.2357 0.7357; 0.2367 0.7434 0.7451; 0.7426 0.2361 0.2447; 0.7464 0.2381 0.7381; 0.7481 0.7422 0.2422; 0.7426 0.7447 0.7361", "Ta": "0.2452 0.7517 0.2517", "O": "0.2522 0.2514 0.0095; 0.0074 0.2519 0.2531; 0.2532 0.0017 0.2519; 0.2543 0.2532 0.5052; 0.0061 0.2531 0.7531; 0.2543 0.0052 0.7532; 0.2513 0.7532 0.0036; 0.0021 0.7538 0.2538; 0.2513 0.5036 0.2532; 0.2532 0.7519 0.5017; 0.0074 0.7531 0.7519; 0.2522 0.5095 0.7514; 0.7545 0.2513 0.0075; 0.5085 0.2514 0.2540; 0.7531 0.0050 0.2543; 0.7544 0.2516 0.5053; 0.5086 0.2515 0.7515; 0.7544 0.0053 0.7516; 0.7531 0.7539 0.0094; 0.5009 0.7529 0.2529; 0.7531 0.5094 0.2539; 0.7531 0.7543 0.5050; 0.5085 0.7540 0.7514; 0.7545 0.5075 0.7513"}}, "notes_on_the_results": {"doubts": ["In the LDA a field of 1 MV/cm seems to switch the cell to another polarisation or form, which may even lie slightly lower, so the permittivity between the fields includes that jump, and may not be reversible.", "In r²SCAN+rVV10, PBEsol and the LDA the cell is polar, so its permittivity may be a frozen ferroelectric's, and far from that at room temperature."]}, "run_times": ["a search with the learned potential PET-MAD, 3 runs (20 to 40 atoms): 81 to 156 s each on 16 vCPUs (AMD EPYC, Intel Xeon).", "PBEsol relaxation in VASP, 4 runs (40 atoms): 388 to 582 s each on 32 vCPUs (AMD EPYC).", "PBEsol forces on displaced atoms in VASP, 8 runs (40 atoms): 1,037 to 2,554 s each on 32 vCPUs (AMD EPYC, Intel Xeon).", "r²SCAN+rVV10 relaxation in VASP, 2 runs (40 atoms): 1,038 to 1,614 s each on 32 vCPUs (AMD EPYC).", "PBEsol permittivity and Born charges by perturbation theory in VASP, 2 runs (40 atoms): 1,326 to 1,572 s each on 32 vCPUs (AMD EPYC).", "r²SCAN+rVV10 forces on displaced atoms in VASP, 8 runs (40 atoms): 800 to 1,493 s each on 32 vCPUs (AMD EPYC, Intel Xeon).", "r²SCAN+rVV10 forces on a crystal that slides across the grid in VASP, 5 runs (20 to 40 atoms): 260 to 2,556 s each on 16 vCPUs (AMD EPYC).", "r²SCAN+rVV10 relaxation under constant forces in VASP, 5 runs (40 atoms): 713 to 2,021 s each on 32 vCPUs (AMD EPYC).", "r²SCAN+rVV10 levels on a fine mesh in VASP (40 atoms): 1,408 s on 32 vCPUs (AMD EPYC).", "PBEsol relaxation under constant forces in VASP, 2 runs (40 atoms): 389 to 876 s each on 32 vCPUs (AMD EPYC).", "PBEsol levels on a fine mesh in VASP, 2 runs (40 atoms): 570 to 596 s each on 32 vCPUs (AMD EPYC, Intel Xeon).", "LDA relaxation in VASP (40 atoms): 603 s on 32 vCPUs (AMD EPYC).", "LDA forces on displaced atoms in VASP, 4 runs (40 atoms): 280 to 1,295 s each on 32 vCPUs (AMD EPYC, Intel Xeon).", "LDA permittivity and Born charges by perturbation theory in VASP (40 atoms): 1,252 s on 32 vCPUs (AMD EPYC).", "LDA relaxation under constant forces in VASP, 3 runs (40 atoms): 267 to 1,246 s each on 32 vCPUs (AMD EPYC, Intel Xeon).", "LDA levels on a fine mesh in VASP (40 atoms): 506 s on 32 vCPUs (Intel Xeon).", "HSE06 single point in VASP, 3 runs (20 to 40 atoms): 410 to 2,426 s each on 32 vCPUs (AMD EPYC).", "dielectric-dependent hybrid single point in VASP (40 atoms): 1,336 s on 32 vCPUs (AMD EPYC).", "PBEsol relaxation in VASP, 7 runs (20 atoms): 74 to 265 s each on 16 vCPUs (AMD EPYC, Intel Xeon).", "PBEsol forces on displaced atoms in VASP, 4 runs (20 atoms): 404 to 845 s each on 16 vCPUs (AMD EPYC, Intel Xeon).", "r²SCAN+rVV10 relaxation in VASP, 2 runs (20 atoms): 628 to 1,005 s each on 16 vCPUs (AMD EPYC).", "PBEsol permittivity and Born charges by perturbation theory in VASP, 2 runs (20 atoms): 524 to 1,120 s each on 16 vCPUs (AMD EPYC, Intel Xeon).", "r²SCAN+rVV10 forces on displaced atoms in VASP, 5 runs (20 atoms): 590 to 859 s each on 16 vCPUs (AMD EPYC).", "LDA relaxation in VASP, 2 runs (20 atoms): 160 to 174 s each on 16 vCPUs (AMD EPYC, Intel Xeon).", "LDA forces on displaced atoms in VASP, 2 runs (20 atoms): 421 to 547 s each on 16 vCPUs (AMD EPYC).", "PBEsol levels on a fine mesh in VASP, 2 runs (20 atoms): 158 to 291 s each on 16 vCPUs (AMD EPYC)."]}